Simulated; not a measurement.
{"formula": "BaSr3Ag", "space_group": "Pm-3m", "property": "magnetic ground state among collinear orders", "method": {"name": "r²SCAN", "program": "dft", "known_error": "On metals with no moment on V to Ni or in an f shell in our tests, it told rightly whether a magnet has a net moment or is an antiferromagnet in 4 of 7, gave moments to 7 of 18 that have no magnetic order, and made weak magnets' moments several times too large. Its competing phases and elements may have used any of our builds. Put on one zero, their energies agreed within 0.13 meV per atom in nine of ten, but about one magnetic run in fifty ended in another state."}, "notes": ["The moments are spins alone, and a site's is that within a sphere whose radius is about 0.4 of its atom's shortest bond.", "The polarisation is averaged over about 0.1 eV, and is negative since it favours the spin of the negative moments."], "caution": "Some of these results are doubtful; see the notes after them.", "structure": {"cell": {"a": 6.351}, "sites": [["Ba", "1a", 0, 0, 0], ["Sr", "3c", 0, 0.5, 0.5], ["Ag", "1b", 0.5, 0.5, 0.5]], "relaxed_in": "r²SCAN", "starting_structure": "a calculated one from the Alexandria database"}, "values": {"magnetic_order": "ferromagnetic", "kind_of_order_is_decided_in_this_method": true, "net_moment_μB_per_formula_unit": 0.03, "magnetisation_T": 0.001, "site_moments_μB": {"Ba": 0.1, "Ag": -0.04}, "spin_polarisation_at_fermi_level_percent": -10, "list_of_orders": [{"order": "parallel spins", "energy_meV_per_magnetic_atom": 0}, {"order": "no moments", "energy_meV_per_magnetic_atom": 16.7}]}, "ground_state": {"method": "r²SCAN", "program": "dft", "energy_above_hull_meV_per_atom": 30}, "notes_on_the_results": {"notes": ["By their coarse meshes of k-points, the list's energies can be several meV off.", "Another structure of this formula, one from Alexandria in space group Cm, lies 17 meV per atom below the crystal.", "DFT often gives a metal weak moments that the real one lacks, so this one's may not be real.", "This is the lowest state found from four collinear starts. The list's distances and energies, per Ba, are from rougher runs with fewer k-points, on the structure relaxed from parallel spins. With the two compared states relaxed and with the full k-points, the best other state lies 25 meV per Ba higher."]}}